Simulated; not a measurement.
{"formula": "BiCu3S3", "space_group": "P2_12_12_1", "property": "the band gap in LAK, TASK, mTASK or HLE17, semilocal stand-ins for a hybrid", "method": {"name": "a meta-GGA made for gaps, starting from the crystal as relaxed in r²SCAN", "program": "VASP 6.6.1", "settings": {"functional": "TASK"}, "run_in": "TASK", "in_general": "Each meta-GGA is self-consistent on the ground state's structure and magnetic order, without spin–orbit coupling. In our tests against measured gaps, mean errors for s–p semiconductors and wide-gap insulators were: TASK +0.1 and −0.5 eV, mTASK +0.4 and +0.5, LAK −0.2 and −2.4, HLE17 −0.3 and −1.7, and r²SCAN −0.6 and −2.5. All were low for oxides with empty d shells, and TASK averaged −0.7 in oxides and fluorides. VASP gives the levels, and our own scripts find the band edges. Any check in GPAW calls Libxc through a wrapper of our own for LAK and HLE17, and makes some of its PAW files afresh.", "caveats": ["With Tl, Pb or Bi, TASK's gaps lay 0.9 eV over the measured ones on average in our 15 tests, partly for want of spin–orbit coupling."]}, "notes": ["With Tl, Pb or Bi, TASK's gaps lay 0.9 eV over the measured ones on average in our 15 tests, partly for want of spin–orbit coupling."], "structure": {"cell": {"a": 6.659, "b": 7.73, "c": 10.46}, "sites": [["Bi", "4a", 0.1232, 0.1961, 0.263], ["Cu", "4a", 0.0256, 0.5599, 0.5417], ["Cu", "4a", 0.0645, 0.1734, 0.5962], ["Cu", "4a", 0.1282, 0.3637, 0.9145], ["S", "4a", 0.0932, 0.8088, 0.4271], ["S", "4a", 0.1019, 0.8271, 0.0585], ["S", "4a", 0.118, 0.5514, 0.7491]], "relaxed_in": "r²SCAN", "starting_structure": "a measured one from the Crystallography Open Database"}, "values": {"band_gap_in_TASK_in_eV": 1.3, "excess_of_the_least_direct_gap_over_the_band_gap_in_TASK_in_eV": 0.15}, "notes_on_the_results": {"notes": ["Band gap in TASK, by VASP, on the structure that r²SCAN gave: 1.30 eV, indirect, from Γ to a point near k = (0.5, 0.14, 0.49). The least direct gap is 1.44 eV, at a point near k = (0, 0.17, 0). Here k is in the reciprocal axes of the conventional cell.", "Band gap in r²SCAN itself, by our DFT code in the ground state: 1.00 eV, indirect, from Γ to a point near k = (0.5, 0.12, 0.5)."]}, "run_times": {"this_calculation": ["VASP, TASK ground state and band-edge search (28 atoms, 36 k-points): 2.0 h on 16 vCPUs (AMD EPYC)."]}}